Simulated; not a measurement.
{"formula": "CaMn(SO4)2", "space_group": "C2/m", "property": "refractive index and optical absorption", "method": {"name": "r²SCAN+U by independent particles, moved to HSE06's gap, without excitons, local fields, phonons or spin–orbit coupling", "program": "dft", "known_error": "We have no test on magnets, and in our tests on 54 other crystals with direct gaps over 1.2 eV, it missed the refractive index measured below the gap by 3% on average."}, "notes": ["In a magnet one shift for all transitions is crude, and those within an ion's own shell, which colour many such crystals, are missing.", "The onsets share the error of HSE06's gap. We have no test on such salts of divalent manganese, and in our tests on ten ionic halides without moments, to which it gave 4 to 6 eV, HSE06 was 1.1 to 2.6 eV narrower than the measured band gap.", "The remaining notes are on the crystal's structure and ground state.", "In our tests on oxides of divalent Mn or Ni, the gap in r²SCAN with a U was mostly too narrow, by up to 1.8 eV.", "r²SCAN+U can choose the wrong magnetic order, or give one to a crystal that really has none."], "values": {"refractive_index_at_long_wavelengths": 1.62, "electronic_permittivity": 2.63, "refractive_index_at_589_nm": 1.63, "refractive_index_at_589_nm_by_polarisation": {"along b": 1.63, "at 7° from a": 1.63, "nearly perpendicular to the ab plane": 1.65}, "birefringence_at_long_wavelengths": 0.024, "birefringence_at_589_nm": 0.024, "abbe_number": 73, "onset_of_direct_absorption_at_1_per_μm_eV": 7.03, "onset_above_band_gap_eV": 0.84, "onset_of_direct_absorption_at_10_per_μm_eV": 8.07, "direct_absorption_at_589_nm_per_μm": 0, "efficiency_of_an_ideal_solar_cell_0.5_μm_thick_by_direct_absorption_percent": 0.0}, "structure": {"cell": {"a": 8.132, "b": 5.306, "c": 7.2, "beta": 91.75}, "sites": [["Ca", "2a", 0, 0, 0], ["Mn", "2c", 0, 0, 0.5], ["S", "4i", 0.362, 0, 0.7372], ["O", "4i", 0.2527, 0, 0.5727], ["O", "4i", 0.2753, 0, 0.9131], ["O", "8j", 0.0311, 0.2706, 0.2666]], "relaxed_in": "r²SCAN+U (U = 1.7 eV on Mn)", "starting_structure": "a calculated one, made by putting other elements into a structure from the Materials Project or the Crystallography Open Database and relaxing it with the learned potential PET-OMat"}, "ground_state": {"method": "r²SCAN+U", "program": "dft", "energy_above_hull_meV_per_atom": 18, "magnetic_order": "antiferromagnetic"}, "notes_on_the_results": {"notes": ["Every transition is moved up by 1.13 eV, which makes the least direct gap 6.21 eV, as in HSE06. The band gap in HSE06 is 6.19 eV, and without phonons nothing is absorbed between the two.", "The transition across r²SCAN+U's least direct gap is forbidden or nearly so: its Kane energy 2|p|²/m is under 0.01 eV. No transition at that point up to 3.0 eV higher has a mean Kane energy of 1 eV.", "Direct absorption that is under 1 per μm, but can still matter in a thick piece, begins at the least direct gap of 6.21 eV.", "Some polarisation reaches 1 per μm at 6.77 eV, and each has done so by 7.28 eV. But they don't all reach it at once until 7.59 eV.", "Up to 13 eV, the mean ε₂, smoothed, has a peak of 3.9 at 12.0 eV."]}, "run_times": {"this_property": ["HSE06 single point with band energies (24 atoms, 24 k-points, bands at 4 k-points, spin-polarised): 34 s on 16 vCPUs (AMD EPYC).", "r²SCAN+U single point with independent-particle optics, 2 runs (24 atoms, 150 k-points, spin-polarised): 48 s (1 k-point for the optics, 64 empty bands) and 24 min (89 empty bands) on 16 vCPUs (AMD EPYC).", "Together these used 6.9 vCPU-hours."]}}